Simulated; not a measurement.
{"formula": "Rb2Pt(IO3)6", "space_group": "R-3", "property": "relaxed structure and formation energy", "method": {"name": "r²SCAN", "program": "our DFT code", "known_error": "On oxides and halides in our tests, it missed measured formation enthalpies by 0.07 eV per atom and volumes by 1% on average. Its competing phases and elements may have used any of our builds. Put on one zero, their energies agreed within 0.13 meV per atom in nine of ten, but about one magnetic run in fifty ended in another state."}, "notes": ["A learned potential took the relaxation's first steps, and DFT finished it. No distortion of lower symmetry was looked for, except any that an order of spins or orbitals brings, so the crystal may be unstable against one.", "The values with spin–orbit coupling rest on a further run, with no atom moved. All the others leave it out. In our tests on six compounds, our DFT code and VASP differed by 0.01 eV per atom on average in the coupling's effect on the formation energy.", "The hull is built from a list of measured and predicted phases of these elements, in the same method. Most of those were relaxed by a learned potential and then loosely by DFT, which in a few left the potential's cell as it was.", "In our tests the cohesive energies of 22 transition metals missed by 0.4 eV per atom on average, and a compound carries its elements' errors in proportion.", "A label such as O1 counts that element's sites, in the structure's order.", "The formation energy is relative to bcc Rb, fcc Pt, solid I₂ and O₂ molecules.", "Our list of phases has no other structure of this formula, so none was compared.", "In our tests on compounds of Rh, Ir, Pd, Pt or Au with oxygen or a halogen, the gap in r²SCAN was typically 30 to 50% narrower than HSE06's, which may itself be too wide.", "With spin–orbit coupling a gap in r²SCAN is usually too narrow, so it needn't be nearer the real one than the gap without."], "structure": {"cell": {"a": 11.43, "c": 11.498}, "sites": [["Rb", "6c", 0, 0, 0.3326], ["Pt", "3a", 0, 0, 0], ["I", "18f", 0.0226, 0.4125, 0.7744], ["O", "18f", 0.0467, 0.5711, 0.3617], ["O", "18f", 0.0624, 0.5361, 0.1234], ["O", "18f", 0.0757, 0.9162, 0.1072]], "relaxed_in": "r²SCAN", "before_relaxation": {"source": "a calculated one from the Materials Cloud three-dimensional crystals database, as copied in the data set Massive Atomic Diversity", "space_group": "R-3", "cell": {"a": 11.276, "c": 11.18}, "sites": [["Rb", "6c", 0, 0, 0.3313], ["Pt", "3a", 0, 0, 0], ["I", "18f", 0.0201, 0.4015, 0.7757], ["O", "18f", 0.0476, 0.5776, 0.3737], ["O", "18f", 0.0693, 0.5372, 0.1205], ["O", "18f", 0.0746, 0.9137, 0.1083]]}}, "values": {"formation_energy_eV_per_atom": -0.594, "energy_above_hull_meV_per_atom": 0, "cohesive_energy_eV_per_atom": 3.03, "band_gap_eV": 2.92, "gap_is_direct": true, "least_direct_gap_eV": 2.92, "density_g_per_cm3": 5.42, "volume_Å3_per_atom": 16.06, "magnetic_order": "none", "formation_energy_with_spin_orbit_eV_per_atom": -0.584, "band_gap_with_spin_orbit_eV": 2.7, "least_direct_gap_with_spin_orbit_eV": 2.78, "dimensions_of_bonding": 3, "is_polar": false, "nearest_neighbours_Å": {"I–O": 1.8, "Pt–O": 2.0, "Rb–O": 2.91}, "neighbours": {"Rb": "9 O (3 at 2.91 and 6 at 3.04 Å) [3 more O at 3.61 Å]", "Pt": "6 O at 2.00 Å [PtO₆ octahedron, angles 86 to 94°]", "I": "3 O (1 at 1.80, 1 at 1.81 and 1 at 1.90 Å) [IO₃ trigonal pyramid]", "O1": "1 I at 1.81 Å and 1 Rb at 2.91 Å", "O2": "1 I at 1.80 Å and 1 Rb at 3.04 Å", "O3": "1 I at 1.90 Å, 1 Pt at 2.00 Å (I–O–Pt 127°) and 1 Rb at 3.04 Å"}, "shortest_distances_of_other_pairs_Å": {"Rb–Pt": 3.82, "Rb–Rb": 3.85}, "lowest_mixture_of_other_formulas": [{"formula": "I2O5", "space_group": "P2_1/c", "share_of_atoms": 0.518, "formation_energy_eV_per_atom": -0.221, "structure_is_from": "the Materials Project"}, {"formula": "RbIO3", "space_group": "R3m", "share_of_atoms": 0.37, "formation_energy_eV_per_atom": -1.006, "structure_is_from": "the Materials Project"}, {"formula": "PtO2", "space_group": "Pnnm", "share_of_atoms": 0.111, "formation_energy_eV_per_atom": -0.625, "structure_is_from": "the Materials Project"}], "energy_above_that_mixture_meV_per_atom": -37}, "notes_on_the_results": {"notes": ["Through its 6 O, Pt shares corners with 6 I. Through its 3 O, I shares a corner with 1 Pt. That count leaves out Rb.", "The relaxed crystal is itself among the listed phases, one built by analogy with a form of Rb₂InI₆O₁₈.", "No moments survive from a start with parallel spins.", "The band gap is direct, at the zone-boundary point k = (0.5, 0, 0.5). The conduction bands are as low at the zone-boundary point k = (0, 1, 0.5), to within 0.01 eV. Here k is in the reciprocal axes of the conventional cell."]}, "run_times": {"relaxation_and_ground_state": ["The learned potential PET-MAD, first guess at the structure, which DFT may not use (27 atoms): 15 s on 4 vCPUs (AMD EPYC).", "Our DFT code, r²SCAN single point, 2 runs (27 atoms, 3×3×3 k-mesh): 12 s and 18 s (spin-polarised) on 4 vCPUs (AMD EPYC).", "Our DFT code, r²SCAN single point (27 atoms, 100 k-points): 11 s on 16 vCPUs (AMD EPYC).", "Our DFT code, r²SCAN relaxation (27 atoms, 3×3×3 k-mesh, 7 steps): 11 s on 16 vCPUs (AMD EPYC).", "Our DFT code, r²SCAN single point with band energies, 2 runs (27 atoms, 3×3×3 k-mesh): 9 s (bands at 26 k-points) and 12 s (bands at 14 k-points) on 16 vCPUs (AMD EPYC).", "Our DFT code, r²SCAN+SOC single point with band energies, 2 runs (27 atoms, 3×3×3 k-mesh): 22 s (bands at 8 k-points) and 22 s (with a search for the band edges over many further k-points) on 16 vCPUs (AMD EPYC).", "Together these used 26 vCPU-minutes."]}}